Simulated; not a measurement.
{"formula": "Ni7Ge3", "space_group": "C2/m", "property": "electric field gradients and quadrupole couplings", "method": {"name": "r²SCAN", "program": "our DFT code", "known_error": "In our tests on 74 crystals, 83 quadrupole couplings of various elements lay typically 10% from the measured ones, and within 25% four times in five, though small ones can be far off."}, "notes": ["The gradients are for atoms at rest. Vzz is the tensor's principal value of largest size. A coupling is the size of eQVzz/h, for the isotope's tabulated quadrupole moment Q (Stone, IAEA, INDC(NDS)-0833, 2021). A site's number counts its element's sites in the structure's order.", "The gradient at Ni1, Ni2, Ni3 and Ni4 is less sure than the known error says. In our repeats of gradients over 0.3 × 10²¹ V/m² that passed our other checks, our DFT code's and VASP's sizes differed by over a quarter at 17 of 48 sites of Ni and 12 of 44 of Ir, against 4% of all others."], "caution": "Some of these results are doubtful; see the notes after them.", "values": {"sites": {"Ni1": {"Vzz_1e21_V_per_m2": -5.6, "asymmetry": 0.12, "isotope": "61Ni", "quadrupole_coupling_size_MHz": 21.9, "highest_NQR_line_MHz": 11.0}, "Ni2": {"Vzz_1e21_V_per_m2": 2.82, "asymmetry": 0.13, "isotope": "61Ni", "quadrupole_coupling_size_MHz": 11.0, "highest_NQR_line_MHz": 5.54}, "Ni3": {"Vzz_1e21_V_per_m2": -3.42, "asymmetry": 0.03, "isotope": "61Ni", "quadrupole_coupling_size_MHz": 13.4, "highest_NQR_line_MHz": 6.7}, "Ni4": {"Vzz_1e21_V_per_m2": -5.41, "asymmetry": 0.15, "isotope": "61Ni", "quadrupole_coupling_size_MHz": 21.2, "highest_NQR_line_MHz": 10.6}, "Ge1": {"Vzz_1e21_V_per_m2": 5.23, "asymmetry": 0.19, "Vzz_axis": "at 87° to its shortest bond (to Ni)", "isotope": "73Ge", "quadrupole_coupling_size_MHz": 24.8, "highest_NQR_line_MHz": 4.12}, "Ge2": {"Vzz_1e21_V_per_m2": 7.38, "asymmetry": 0.53, "Vzz_axis": "at 34° to its shortest bond (to Ni)", "isotope": "73Ge", "quadrupole_coupling_size_MHz": 35.0, "highest_NQR_line_MHz": 5.69}}}, "structure": {"cell": {"a": 12.743, "b": 3.645, "c": 5.02, "beta": 103.56}, "sites": [["Ni", "2a", 0, 0, 0], ["Ni", "4i", 0.2036, 0, 0.6314], ["Ni", "4i", 0.3859, 0, 0.1515], ["Ni", "4i", 0.4113, 0, 0.6679], ["Ge", "2c", 0, 0, 0.5], ["Ge", "4i", 0.191, 0, 0.1514]], "relaxed_in": "r²SCAN", "starting_structure": "a calculated one from the Alexandria database"}, "ground_state": {"method": "r²SCAN", "program": "our DFT code", "energy_above_hull_meV_per_atom": 38, "magnetic_order": "none"}, "notes_on_the_results": {"notes": ["By Löwdin's projections, Ge1's p orbital along the axis of Vzz holds 1.03 electrons, and the two across it 1.06 each on average; Ge2's p orbital along the axis of Vzz holds 0.96 electrons, and the two across it 1.10 each on average. These counts move charge from anions to cations, so they compare only between sites with like neighbours, and to about 0.03 electron. In our tests an imbalance of under 0.2 electron followed the gradient poorly.", "At Ni1, Ni2, Ni3 and Ni4, a coarser mesh of k-points may change the gradient by up to a quarter, or by 0.04 × 10²¹ V/m² where it is small."]}, "run_times": {"this_property": ["Our DFT code, r²SCAN single point with electric field gradients, 2 runs (10 atoms): 33 s (1,600 k-points) and 66 s (3,600 k-points) on 16 vCPUs (AMD EPYC).", "Our DFT code, r²SCAN single point (10 atoms, 800 k-points): 24 s on 16 vCPUs (AMD EPYC).", "Together these used 33 vCPU-minutes."]}}